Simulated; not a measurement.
{"formula": "Ba2Pt4ZnIn3", "space_group": "P-4m2", "property": "optical response and colour of a metal", "method": {"name": "r²SCAN", "program": "dft", "known_error": "In our tests on 21 metals, its reflectance near 633 nm missed the measured one by 4 percentage points in the median, but by 19 to 28 in copper, TiN and AuAl₂, and in an earlier test by 38 in VN."}, "notes": ["The spectrum is that of independent particles, without local fields or spin–orbit coupling. The free electrons' damping isn't calculated, but taken as 0.1 eV. The transitions between bands are smeared by 0.1 eV, and their lifetimes, which would smooth peaks and dips, are left out.", "A reflectance is a flat surface's at normal incidence, and the colour is that of its mirror reflection in daylight. They and ε are means over polarisations. The film is free-standing and has that mean ε, and the sunlight is AM1.5G. The sphere is far smaller than the wavelength, and a value for a range is a mean over photon energy.", "The lowest plasmon is taken as the first energy at which ε₁ rises through zero with an ε₂ under 2, or under 5 if that zero is sharp. The strongest peak of energy loss can lie far higher. Over 8 eV ε₁ often grazes zero, so the plasmon can be many eV wide, and another zero could have counted. Its energy hasn't been tested against measurement."], "values": {"unscreened_plasma_energy_of_free_electrons_eV": 4.44, "least_unscreened_plasma_energy_over_polarisations_eV": 3.16, "polarisation_of_plasmon_and_onset": "across c", "lowest_plasmon_eV": 10.5, "interband_onset_eV": null, "reflectance_percent": {"450 nm": 45, "550 nm": 53, "633 nm": 62, "650 nm": 63}, "permittivity_at_633_nm": {"ε1": -7.8, "ε2": 13}, "interband_ε2": {"0.5 eV": 57, "0.75 eV": 40, "1 eV": 33, "1.25 eV": 26, "1.5 eV": 19, "2 eV": 12, "3 eV": 9.2, "5 eV": 4.9}, "plasmonic_quality_−ε1/ε2_at_633_nm": 0.62, "colour_CIELAB": {"L*": 79, "a*": 4, "b*": 10, "C*": 10}, "sunlight_absorbed_by_an_opaque_piece_percent": 38, "daylight_through_a_10_nm_film_percent": 38, "width_of_hyperbolic_range_eV": 0.0, "absorption_of_a_small_sphere_in_water_um2_per_um3": {"400 to 700 nm": 25, "700 to 1350 nm": 5.6}, "mean_interband_ε2_from_800_to_2500_nm": 33}, "structure": {"cell": {"a": 4.763, "c": 10.479}, "sites": [["Ba", "2g", 0, 0.5, 0.2448], ["Pt", "1a", 0, 0, 0], ["Pt", "1b", 0.5, 0.5, 0], ["Pt", "2g", 0, 0.5, 0.6187], ["Zn", "1c", 0.5, 0.5, 0.5], ["In", "1d", 0, 0, 0.5], ["In", "2g", 0, 0.5, 0.8771]], "relaxed_in": "r²SCAN", "starting_structure": "a calculated one from the Alexandria database"}, "ground_state": {"method": "r²SCAN", "program": "dft", "energy_above_hull_meV_per_atom": 50, "magnetic_order": "none"}, "notes_on_the_results": {"notes": ["The free electrons' plasma energy is 4.44 eV (5.0 across c and 3.2 along c). The plasmon is given for light polarised across c, where the crystal conducts best. That polarisation's ε₁ first rises through zero at 5.78 eV, but with an ε₂ of 3.3 that is too damped to count as a plasmon. With such a loss a zero counts only if its width is under a fifth of its energy, and this one's width is 2.89 eV. The lowest zero that is sharp, or has little loss, is the plasmon at 10.50 eV.", "For light polarised across c, the ε₂ of the transitions between bands is already over 1 at 0.3 eV, the lowest energy that is looked at, so no onset is given. A clear window, in which it stays under 1 just above the plasmon, is looked for only where the plasmon lies under 5 eV.", "At 633 nm, depending on the polarisation, it reflects 61% across c and 64% along c, a contrast of 3 points.", "The absorption of a small sphere of it in water has no strong, clear peak between 0.5 and 5 eV, but rises to 79 μm² per μm³ by 5 eV. The sphere's plasmon needs ε₁ near −3.5 and a small ε₂.", "From 3.56 eV to 5.21 eV, ε₁ is negative for one polarisation and positive for another, and that is the widest of several such stretches. But to count as hyperbolic it has to be larger in size than ε₂ in both, and no such range is 0.05 eV wide. Within that stretch it comes nearest at 4.04 eV, where ε is −2.2 + 5.3i across c and 1.9 + 5.9i along c."]}, "run_times": {"this_property": ["r²SCAN single point with independent-particle optics (10 atoms, 294 k-points, 147-point k-mesh for the optics, 172 bands, k·p interpolation between the k-points): 1.9 min on 4 vCPUs (AMD EPYC)."]}}